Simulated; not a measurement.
{"material": "amorphous SiO₂/largely crystalline HfO₂ with an oxide layer of 75% Ti and 25% W", "family": "dipole layers between amorphous silica and largely crystalline hafnia", "design": {"dopant": "W", "codopant": "Ti", "share": 75}, "added_cations_1e14_per_cm2": {"Ti": 5.44, "W": 1.81}, "method": "Learned potentials made this structure. NEP89 quenched the two films, and PET-MAD relaxed them, and then, with every mass set to 25 u, melted the middle of the stack at 5000 K, held it at 3200 K for 4.5 ps, cooled it to 1400 K in 9 ps and then to 100 K, and relaxed it. r²SCAN at 500 eV (PAW, Γ point, dipole correction) then relaxed it for up to 12 steps, towards 0.12 eV/Å. Atoms tagged 0 stayed where the potentials put them, and those tagged 2 moved as one body. The undoped stacks' and crystalline oxides' values were calculated beforehand in the DFT code, with the same PAW files. A threshold shift is the vacuum step of a blank, which is the same stack with a layer of HfO₂, less this stack's.", "check_against_measurements": "This method missed its check: for six elements, differences between mean shifts were 0.32 V off, where 0.25 was allowed and predicting no change gives 0.44. That supports a large change's direction, and not its size. The other quantities are unchecked. Measured with Ti alone, in other stacks: about +0.25 V for 1 nm of its oxide (Maeng et al., Applied Physics Letters 96, 082905, 2010). No measured shift was compared for W.", "limits": "There is no silicon channel, gate metal or fixed charge, and the layer was put at the interface by hand. The potentials have no explicit long-range electrostatics. PET-MAD's energies favour large dipoles more than r²SCAN's do, so it probably exaggerates differences between layers. The slab's free faces can set its gap. The melt's height is fixed by an assumed volume for each oxide, which the added thickness mostly repeats.", "note": "This is one small glass. Its step scatters from glass to glass by 0.6 to 1.2 V, depending on the layer, so only the mean of many is a prediction. A state's shares are as the DFT code divides it among the atoms, and another division would give other shares.", "zero_of_the_shifts": "The blank only adds HfO₂ to HfO₂, which should shift nothing, yet its vacuum step lies 0.26 ± 0.05 V from that of the stack with no layer, for an unknown cause. So the zero of these shifts is unsure by about that much, and those from the blank were mostly more negative than the measured ones. This layer's mean shift is negative from the blank and positive from the stack with no layer, so the calculation doesn't show which way it moves a threshold.", "threshold_shift_of_all_cells_V": {"mean": -0.244, "standard_error": 0.078, "cells": 125, "mean_from_the_stack_with_no_layer": 0.011}, "r2SCAN": {"vacuum_step_hafnia_less_silica_eV": -2.34, "slab_gap_eV": 1.465, "highest_filled_state_shares": {"O": 0.92, "Si": 0.08, "Hf": 0.0, "Ti": 0.0, "W": 0.0}, "lowest_empty_state_shares": {"O": 0.38, "Si": 0.0, "Hf": 0.08, "Ti": 0.01, "W": 0.53}, "threshold_shift_V": 1.389, "largest_force_left_eV_per_angstrom": 0.088, "dopants": {"Ti": {"effective_coordination_number": 4.34, "oxygen_bond_angstrom": 1.876, "share_of_its_oxygens_on_Si": 0.32, "share_of_its_oxygens_on_Hf": 0.41}, "W": {"effective_coordination_number": 5.13, "oxygen_bond_angstrom": 1.879, "share_of_its_oxygens_on_Si": 0.0, "share_of_its_oxygens_on_Hf": 0.75}}, "Si_O_Si_bridges": 43, "oxygens_on_one_Si": 9, "O_O_bonds": 0}, "structure_from_the_learned_potentials": {"cell_angstrom": [10.5, 10.5, 29.0], "elements": "O O O O Si O O Si O O O Si O O Si O O Si O O O O O O O O O O Si O Si O Si O O Si O Si O O O O Si O Si O O Si O O Si Si Si O O Si O O O O O Si Si O Si Si O Si Si Si O O O O O O O O O O Hf Hf Hf Hf Hf O Hf O O Hf Hf O O O O O O O O Hf O O O Hf Hf O Hf O O Hf Hf O Hf O O Hf O O O O O O Hf O O Hf Hf Hf O O Hf Hf Hf O Hf O O O O O O O O O Ti O Ti O O O Ti O O Ti O Ti O O W O O Ti O O O O O O O W", "tags": "01000010101100001000110010110110011101110110101010101000111111100011011021212121222121112212122222112212122111122221211112211211211122221111122111111111111111111111111111", "positions_angstrom": [[1.927, 1.31, 7.487], [7.589, 8.062, 10.793], [3.949, 4.829, 5.716], [0.362, 1.265, 5.366], [1.901, 1.433, 5.854], [4.692, 8.739, 5.232], [7.412, 4.597, 14.258], [2.369, 4.428, 5.846], [1.145, 1.195, 11.886], [0.579, 6.617, 7.29], [0.574, 6.507, 11.855], [6.92, 3.191, 13.552], [9.398, 4.539, 7.067], [5.057, 4.369, 7.917], [8.849, 8.543, 5.912], [2.846, 0.21, 5.34], [1.364, 9.042, 11.692], [0.757, 1.27, 8.604], [10.086, 7.746, 5.191], [2.122, 8.178, 5.711], [7.109, 1.94, 14.557], [8.908, 5.523, 11.335], [7.41, 8.107, 5.279], [7.438, 3.297, 8.292], [5.474, 3.382, 10.278], [5.612, 6.641, 6.526], [5.242, 7.885, 9.369], [3.053, 7.051, 11.969], [5.364, 5.053, 6.486], [0.369, 3.65, 11.773], [4.604, 2.878, 11.561], [6.166, 9.104, 7.35], [8.04, 3.655, 6.815], [2.995, 3.214, 11.457], [0.143, 5.193, 9.396], [10.305, 8.234, 8.233], [9.86, 1.13, 7.799], [0.492, 10.32, 11.267], [4.616, 1.284, 11.614], [1.115, 2.534, 9.582], [2.357, 2.89, 5.293], [9.424, 9.984, 11.588], [6.284, 7.116, 10.386], [6.804, 4.389, 6.005], [1.478, 2.627, 11.171], [1.598, 4.3, 7.302], [4.2, 8.361, 13.961], [5.981, 8.136, 6.042], [6.835, 10.411, 11.567], [1.528, 5.65, 5.091], [5.303, 10.472, 11.041], [9.491, 1.085, 6.212], [6.204, 4.177, 9.08], [8.904, 10.156, 5.76], [3.611, 9.394, 7.538], [0.962, 7.053, 5.773], [5.426, 3.368, 12.899], [0.774, 9.218, 7.593], [10.109, 7.627, 9.712], [0.652, 0.058, 9.688], [6.643, 5.669, 9.664], [7.977, 9.29, 11.85], [4.375, 7.866, 12.428], [8.875, 8.168, 7.486], [4.966, 9.235, 8.429], [0.256, 5.11, 7.805], [5.585, 6.916, 11.862], [10.145, 6.232, 10.561], [3.306, 9.262, 5.938], [1.606, 7.613, 12.417], [5.182, 10.496, 9.415], [8.444, 2.309, 5.992], [2.456, 6.634, 23.847], [2.46, 0.19, 20.082], [2.452, 1.385, 23.85], [7.774, 8.457, 18.195], [5.953, 9.074, 23.905], [8.209, 0.66, 18.039], [4.201, 1.424, 21.895], [2.036, 9.475, 16.357], [9.454, 5.263, 22.375], [4.204, 2.678, 23.479], [0.705, 7.926, 23.477], [9.431, 4.252, 18.751], [7.702, 7.927, 23.477], [0.663, 8.23, 18.251], [0.681, 6.914, 19.821], [9.465, 0.209, 20.201], [7.703, 1.427, 21.894], [0.704, 2.676, 23.478], [0.692, 1.6, 19.712], [2.454, 9.075, 23.909], [1.46, 1.935, 15.74], [0.705, 4.148, 22.089], [0.7, 1.426, 21.893], [2.454, 3.826, 23.907], [9.452, 6.631, 23.847], [7.701, 6.676, 21.892], [4.192, 5.216, 18.399], [2.397, 9.309, 18.385], [5.952, 6.633, 23.847], [9.454, 3.822, 23.9], [2.473, 8.021, 20.004], [2.456, 0.013, 22.38], [9.509, 9.483, 18.436], [5.953, 1.384, 23.85], [5.954, 5.263, 22.376], [0.704, 0.282, 18.107], [9.444, 8.088, 20.036], [7.698, 7.093, 19.801], [4.102, 1.441, 19.668], [7.703, 9.4, 22.089], [5.954, 0.013, 22.38], [9.454, 9.071, 23.9], [5.954, 3.825, 23.904], [7.777, 1.499, 19.787], [4.202, 6.674, 21.89], [1.659, 4.411, 16.411], [6.026, 5.564, 20.185], [3.893, 0.37, 15.154], [3.934, 7.918, 17.884], [4.203, 4.148, 22.09], [4.203, 7.925, 23.477], [5.24, 3.115, 19.571], [6.062, 1.788, 16.908], [7.704, 2.678, 23.478], [5.837, 8.685, 17.52], [7.658, 5.565, 15.987], [4.204, 9.398, 22.09], [2.451, 5.491, 20.217], [2.319, 4.169, 18.467], [4.092, 6.837, 19.712], [9.455, 0.013, 22.377], [0.708, 9.399, 22.091], [2.454, 5.262, 22.377], [7.703, 4.149, 22.088], [5.967, 0.571, 20.195], [7.656, 5.707, 18.256], [6.017, 4.465, 16.808], [5.825, 7.991, 19.559], [2.365, 2.762, 19.969], [9.454, 1.381, 23.85], [0.703, 6.674, 21.893], [9.521, 2.736, 20.113], [9.417, 4.244, 12.586], [6.538, 7.366, 16.13], [4.338, 1.266, 16.587], [9.34, 5.584, 20.284], [1.114, 10.387, 14.264], [7.958, 8.858, 13.443], [0.486, 0.264, 15.852], [8.099, 3.039, 12.399], [4.439, 9.249, 11.584], [8.088, 8.521, 15.237], [3.441, 2.423, 17.743], [2.65, 9.317, 14.645], [0.634, 5.438, 18.498], [4.317, 10.47, 18.022], [0.304, 3.333, 15.909], [10.336, 3.992, 14.307], [6.792, 9.903, 16.048], [7.577, 1.098, 16.162], [0.5, 2.969, 18.11], [9.537, 1.702, 15.937], [8.909, 6.939, 15.307], [7.525, 3.287, 18.802], [9.202, 4.286, 16.68], [9.444, 9.558, 16.168], [1.609, 7.874, 13.999], [6.0, 4.439, 18.597]]}, "structure_after_r2SCAN": {"cell_angstrom": [10.5, 10.5, 29.0], "elements": "O O O O Si O O Si O O O Si O O Si O O Si O O O O O O O O O O Si O Si O Si O O Si O Si O O O O Si O Si O O Si O O Si Si Si O O Si O O O O O Si Si O Si Si O Si Si Si O O O O O O O O O O Hf Hf Hf Hf Hf O Hf O O Hf Hf O O O O O O O O Hf O O O Hf Hf O Hf O O Hf Hf O Hf O O Hf O O O O O O Hf O O Hf Hf Hf O O Hf Hf Hf O Hf O O O O O O O O O Ti O Ti O O O Ti O O Ti O Ti O O W O O Ti O O O O O O O W", "tags": "01000010101100001000110010110110011101110110101010101000111111100011011021212121222121112212122222112212122111122221211112211211211122221111122111111111111111111111111111", "positions_angstrom": [[1.927, 1.31, 7.487], [7.544, 8.117, 10.693], [3.949, 4.829, 5.716], [0.362, 1.265, 5.366], [1.901, 1.433, 5.854], [4.692, 8.739, 5.232], [7.245, 4.594, 14.08], [2.369, 4.428, 5.846], [1.085, 1.234, 11.868], [0.579, 6.617, 7.29], [0.648, 6.483, 11.742], [6.746, 3.211, 13.365], [9.398, 4.539, 7.067], [5.057, 4.369, 7.917], [8.849, 8.543, 5.912], [2.846, 0.21, 5.34], [1.436, 9.077, 11.662], [0.757, 1.27, 8.604], [10.086, 7.746, 5.191], [2.122, 8.178, 5.711], [6.895, 1.927, 14.334], [8.863, 5.646, 11.318], [7.41, 8.107, 5.279], [7.438, 3.297, 8.292], [5.422, 3.372, 10.226], [5.612, 6.641, 6.526], [5.188, 7.883, 9.372], [3.104, 7.097, 11.888], [5.364, 5.053, 6.486], [0.239, 3.662, 11.685], [4.491, 2.902, 11.464], [6.166, 9.104, 7.35], [8.04, 3.655, 6.815], [2.894, 3.246, 11.382], [0.103, 5.19, 9.385], [10.319, 8.222, 8.201], [9.86, 1.13, 7.799], [0.502, 10.326, 11.253], [4.556, 1.31, 11.561], [1.052, 2.56, 9.545], [2.357, 2.89, 5.293], [9.444, 9.934, 11.559], [6.254, 7.122, 10.367], [6.804, 4.389, 6.005], [1.386, 2.656, 11.127], [1.598, 4.3, 7.302], [4.1, 8.384, 13.95], [5.981, 8.136, 6.042], [6.887, 10.54, 11.429], [1.528, 5.65, 5.091], [5.323, 10.536, 10.998], [9.491, 1.085, 6.212], [6.2, 4.175, 9.066], [8.904, 10.156, 5.76], [3.611, 9.394, 7.538], [0.962, 7.053, 5.773], [5.237, 3.446, 12.808], [0.782, 9.217, 7.583], [10.111, 7.654, 9.692], [0.688, 0.062, 9.683], [6.62, 5.669, 9.664], [7.943, 9.342, 11.726], [4.404, 7.898, 12.425], [8.875, 8.168, 7.486], [4.966, 9.235, 8.429], [0.256, 5.11, 7.805], [5.618, 6.936, 11.881], [10.138, 6.258, 10.519], [3.306, 9.262, 5.938], [1.637, 7.601, 12.313], [5.158, 10.514, 9.386], [8.444, 2.309, 5.992], [2.094, 6.665, 23.606], [2.116, 0.21, 19.858], [2.09, 1.416, 23.609], [7.446, 8.468, 17.957], [5.592, 9.105, 23.664], [7.878, 0.677, 17.817], [3.839, 1.455, 21.654], [1.78, 9.516, 16.163], [9.093, 5.294, 22.134], [3.842, 2.709, 23.238], [0.344, 7.957, 23.236], [9.094, 4.257, 18.534], [7.341, 7.958, 23.236], [0.332, 8.244, 18.02], [0.34, 6.93, 19.579], [9.107, 0.23, 19.971], [7.342, 1.458, 21.654], [0.343, 2.707, 23.237], [0.346, 1.614, 19.482], [2.093, 9.106, 23.668], [1.164, 1.911, 15.526], [0.344, 4.179, 21.848], [0.338, 1.457, 21.652], [2.093, 3.857, 23.666], [9.091, 6.662, 23.606], [7.34, 6.708, 21.651], [3.866, 5.22, 18.164], [2.066, 9.324, 18.179], [5.591, 6.664, 23.606], [9.093, 3.853, 23.659], [2.134, 8.035, 19.787], [2.095, 0.044, 22.139], [9.174, 9.497, 18.214], [5.592, 1.416, 23.609], [5.592, 5.294, 22.135], [0.374, 0.286, 17.888], [9.107, 8.111, 19.806], [7.364, 7.115, 19.561], [3.764, 1.456, 19.429], [7.342, 9.431, 21.848], [5.592, 0.044, 22.138], [9.093, 9.102, 23.66], [5.593, 3.856, 23.663], [7.422, 1.517, 19.548], [3.84, 6.706, 21.649], [1.36, 4.4, 16.214], [5.686, 5.58, 19.946], [3.6, 0.427, 14.898], [3.592, 7.935, 17.662], [3.842, 4.179, 21.849], [3.842, 7.956, 23.236], [4.907, 3.12, 19.349], [5.746, 1.79, 16.654], [7.343, 2.709, 23.237], [5.506, 8.681, 17.258], [7.378, 5.579, 15.792], [3.842, 9.429, 21.85], [2.114, 5.514, 19.981], [1.999, 4.174, 18.249], [3.752, 6.858, 19.469], [9.094, 0.044, 22.136], [0.346, 9.43, 21.85], [2.093, 5.294, 22.136], [7.342, 4.18, 21.847], [5.617, 0.576, 19.967], [7.325, 5.712, 18.027], [5.705, 4.468, 16.577], [5.489, 8.0, 19.305], [2.019, 2.776, 19.747], [9.093, 1.412, 23.609], [0.341, 6.705, 21.652], [9.172, 2.751, 19.89], [9.241, 4.23, 12.43], [6.237, 7.354, 15.92], [4.02, 1.304, 16.356], [8.982, 5.613, 20.047], [0.828, 10.305, 14.072], [7.787, 8.892, 13.305], [0.208, 0.245, 15.635], [7.894, 3.063, 12.188], [4.557, 9.289, 11.624], [7.817, 8.522, 15.077], [3.127, 2.455, 17.525], [2.462, 9.325, 14.48], [0.296, 5.434, 18.286], [3.982, 10.502, 17.79], [0.01, 3.312, 15.737], [10.082, 4.006, 14.146], [6.495, 9.898, 15.835], [7.294, 1.091, 15.936], [0.166, 2.965, 17.892], [9.249, 1.688, 15.736], [8.653, 6.948, 15.189], [7.184, 3.294, 18.569], [8.886, 4.269, 16.476], [9.142, 9.57, 15.987], [1.532, 7.813, 13.901], [5.667, 4.447, 18.363]]}, "run_times": ["melt and quench of 2 cells with the learned potential PET-MAD, 64 runs (170 atoms): 3,708 to 6,446 s each on 4 vCPUs (AMD EPYC).", "r²SCAN relaxation, 128 runs (170 atoms): 111 to 1,023 s each on 16 vCPUs (AMD EPYC, Intel Xeon).", "HSE06 single point, 4 runs (170 atoms): 633 to 946 s each on 16 vCPUs (AMD EPYC, Intel Xeon)."]}